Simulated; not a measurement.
{"formula": "Cs2RbNbTe4", "space_group": "I-42m", "property": "effective masses", "method": {"name": "r²SCAN+rVV10 without spin–orbit coupling or phonons, as the bare bands' conductivity masses, averaged over each edge's carriers at 300 K", "program": "The DFT code and BoltzTraP2 26.3.1", "known_error": "In our tests against HSE06 with spin–orbit coupling, r²SCAN's mean masses were 8% off for the electrons of 12 semiconductors and 13% off for the holes of nine, which were mostly too light."}, "notes": ["A carrier's mass is the harmonic mean over directions.", "The distance to the next band is the least at one k-point, among the states within 0.1 eV of the edge.", "Spin–orbit coupling on its heavy atoms can change the masses markedly.", "Spin–orbit coupling splits a degenerate valence top, and can make the holes' density-of-states mass lighter.", "Coordinates of k are in the reciprocal axes of the conventional cell.", "The remaining notes are on the crystal's structure and ground state.", "The gap in r²SCAN+rVV10 is typically 20 to 30% too narrow, by our tests.", "With spin–orbit coupling a gap in r²SCAN+rVV10 is usually too narrow, so it needn't be nearer the real one than the gap without."], "values": {"electron_mass_mₑ": 0.94, "electron_masses_by_direction_mₑ": {"in the ab plane": 0.86, "along c": 1.2}, "electron_density_of_states_mass_mₑ": 0.94, "effective_density_of_conduction_states_at_300_K_per_cm3": 2.3e+19, "conduction_bottom_at": "zone-boundary point k = (1, 0, 0)", "distance_to_the_next_conduction_band_eV": 0.05, "hole_mass_mₑ": 1.1, "hole_masses_by_direction_mₑ": {"in the ab plane": 1.1, "along c": 1.3}, "hole_density_of_states_mass_mₑ": 1.8, "effective_density_of_valence_states_at_300_K_per_cm3": 6.1e+19, "valence_top_at": "zone-boundary point k = (1, 0, 0)", "distance_to_the_next_valence_band_eV": 0.0}, "structure": {"cell": {"a": 9.099, "c": 8.702}, "sites": [["Cs", "4c", 0, 0.5, 0], ["Rb", "2a", 0, 0, 0], ["Nb", "2b", 0, 0, 0.5], ["Te", "8i", 0.1669, 0.1669, 0.3256]], "relaxed_in": "r²SCAN+rVV10", "starting_structure": "a calculated one from the Open Quantum Materials Database"}, "ground_state": {"method": "r²SCAN+rVV10", "program": "dft", "energy_above_hull_meV_per_atom": 55, "magnetic_order": "none"}, "notes_on_the_results": {"notes": ["Two bands meet at the valence top, to within 5 meV."]}, "run_times": {"this_property": ["r²SCAN+rVV10 single point with band energies, 2 runs (8 atoms, 3×3×3 k-mesh): 14 s (bands at 11 k-points) and 19 s (bands at 27 k-points) on 4 vCPUs (AMD EPYC).", "r²SCAN+rVV10 single point with band energies, 4 runs (8 atoms, 3×3×3 k-mesh): from 15 s (bands at 95 k-points) to 20 s (bands at 320 k-points) on 16 vCPUs (AMD EPYC), summing to 72 s.", "BoltzTraP2, band interpolation and Boltzmann transport (8 atoms, 5 bands, 186 irreducible k-points): 8 s on 4 vCPUs (AMD EPYC).", "Together these used 22 vCPU-minutes."]}}